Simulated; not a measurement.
{"formula": "SrAg2Se2", "space_group": "P-3m1", "property": "band gap", "method": {"name": "HSE06, without phonons or spin–orbit coupling, but for the values that name the coupling", "program": "dft", "known_error": "In our tests on 80 compounds of Cu or Ag, HSE06 missed the measured gap by 0.35 eV on average, and was usually too narrow."}, "values": {"band_gap_eV": 1.5, "gap_type": "direct", "valence_top_at": "Γ", "conduction_bottom_at": "Γ", "least_direct_gap_eV": 1.5, "band_gap_with_spin_orbit_eV": 1.4}, "structure": {"cell": {"a": 4.41, "c": 7.231}, "sites": [["Ag", "2d", "1/3", "2/3", 0.3822], ["Sr", "1a", 0, 0, 0], ["Se", "2d", "1/3", "2/3", 0.76]], "relaxed_in": "r²SCAN+rVV10", "starting_structure": "a calculated one, made by putting other elements into a structure from the Materials Project or the Crystallography Open Database and relaxing it with the learned potential PET-OMat"}, "ground_state": {"method": "r²SCAN+rVV10", "program": "dft", "energy_above_hull_meV_per_atom": 12, "band_gap_eV": 0.98, "magnetic_order": "none"}, "notes_on_the_results": {"notes": ["The gap with spin–orbit coupling is HSE06's, less the 0.10 eV that the coupling takes from the gap in r²SCAN on this structure."]}, "run_times": {"this_property": ["HSE06 single point (5 atoms, 144 k-points): 11 s on 16 vCPUs (AMD EPYC).", "r²SCAN single point, 2 runs (5 atoms): 5 s (100 k-points) and 8 s (375 k-points) on 4 vCPUs (AMD EPYC).", "r²SCAN single point with band energies, 2 runs (5 atoms, 100 k-points): 6 s (bands at 3 k-points) and 12 s (bands at 68 k-points) on 4 vCPUs (AMD EPYC).", "r²SCAN+SOC single point with band energies (5 atoms, 100 k-points, with a search for the band edges over many further k-points): 8 s on 16 vCPUs (AMD EPYC).", "Together these used 7.1 vCPU-minutes.", "Of these, the runs added for a study of the band edges with spin–orbit coupling (methods run: r²SCAN, r²SCAN+SOC) used 4.2 vCPU-minutes.", "A calculation may also rest on runs that weren't added for it."]}}